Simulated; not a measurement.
{"material": "amorphous Si₅₂Ca₄₈ oxide", "family": "silicate glasses and oxynitrides", "design": {"base": "Si", "second": "Ca", "second_percent": 48, "third": null, "third_percent": 0, "fourth": null, "fourth_percent": 0, "nitrogen": 0}, "nominal_atomic_percent": {"Ca": 19.05, "O": 60.32, "Si": 20.63}, "method": "The learned potential PET-MAD-S 1.6 cooled 6 melts of about 100 atoms (starting temperature 3500 to 3900 K) at 78 to 86 K/ps, with its pressure corrected to DFT's, to 45% of their starting temperature, and then to 300 K in a few ps. r²SCAN+rVV10 then relaxed each glass's atoms and volume at 0 K. Springs kept the hot anions from pairing. So fast a quench leaves more disorder than a real glass has, and the composition may really crystallise or unmix. VASP then calculated the cells in r²SCAN+rVV10 at one k-point, without spin. A cell counts as relaxed if no force is over 0.15 eV/Å. A learned potential proposes how the ions follow a strain or a field, and directions in which it slides are pinned. That can leave one cell's modulus a fifth too high. The moduli are Voigt's averages, an upper bound. Neighbours are counted within 1.32 times the cation's usual distance to its three nearest anions, and their means are over the cations. The mean bond length averages each kind of bond's median. The formation energy is from the elements' crystals and molecules, whose runs had their own cutoff and k-meshes, with no correction. The electrons' responses are plain r²SCAN's. The spectrum is of independent electrons on a finer mesh, with the empty bands raised by HSE06's shift. Tauc's line is fitted where α is 30,000 to 200,000 per cm, and no gap is given where it ends well below the cells' lowest transitions. The index is at 633 nm, from ε∞ in a finite field, with that spectrum's dispersion.", "check_against_measurements": {"summary": "Against measurements on dense films and bulk glasses of oxides and oxynitrides, this method's mean error, and its root-mean-square error in a change, were: density 1% low and 5% (45 cases); Young's modulus 18% low and 21% (29 cases); index 1% high and 3% (34 cases); dielectric constant κ 3% low and 37% (76 cases); Tauc gap 13% low and 23% (31 cases, and 1 with no value). Over amorphous materials of all sorts, they were 1% high and 2% for 50 bond lengths, and 1% high and 13% for 53 coordination numbers. No formation energy or thermal conductivity was compared.", "properties": {"density": {"bar": "met", "least_change_taken_as_resolved": "12%"}, "Young's modulus": {"bar": "missed, with an error in a change of 21% (23% among films), against a bar of 11% and 64% for predicting no change", "least_change_taken_as_resolved": "26%"}, "refractive index": {"bar": "missed, with an error in a change of 4.1% among films, against a bar of 3.5% and 19% for predicting no change", "least_change_taken_as_resolved": "7%"}, "dielectric constant κ": {"bar": "missed, with an error in a change of 37% (45% among films), against a bar of 15% and 90% for predicting no change", "least_change_taken_as_resolved": "57%"}, "Tauc gap": {"bar": "missed, with an error in a change of 23%, against a bar of 9% and 39% for predicting no change", "least_change_taken_as_resolved": "26%"}, "mean bond length": {"bar": "missed, with an error in a change of 2.7% among films, against a bar of 2% and 22% for predicting no change", "least_change_taken_as_resolved": "4%"}, "mean coordination number": {"bar": "missed, with an error in a change of 13% (15% among films), against a bar of 10% and 69% for predicting no change", "least_change_taken_as_resolved": "17%"}}}, "density_g_per_cm3": {"mean": 2.774, "standard_error": 0.019, "cells": 6}, "youngs_modulus_gpa": {"mean": 66.46, "standard_error": 2.955, "cells": 6}, "refractive_index": {"mean": 1.633, "standard_error": 0.006, "cells": 4}, "static_dielectric_constant": {"mean": 8.35, "standard_error": 0.323, "cells": 4}, "tauc_gap_ev": {"mean": 6.326, "standard_error": 0.053, "cells": 4}, "mean_coordination": {"mean": 4.987, "standard_error": 0.044, "cells": 6}, "mean_bond_length_angstrom": {"mean": 2.064, "standard_error": 0.006, "cells": 6}, "formation_energy_ev_per_atom": {"mean": -3.198, "standard_error": 0.006, "cells": 6}, "reuss_lower_bound_on_youngs_modulus_gpa": 56.8, "neighbours": {"Ca": {"O": {"number": 6.061, "median_distance_angstrom": 2.377}}, "O": {"Ca": {"number": 1.909, "median_distance_angstrom": 2.377}, "Si": {"number": 1.37, "median_distance_angstrom": 1.629}}, "Si": {"O": {"number": 4.0, "median_distance_angstrom": 1.629}}}, "spectrum": {"note": "Near and below the gap it includes the defect states that so fast a quench leaves.", "photon_energy_ev": [5.3, 5.8, 6.3, 6.8, 7.3, 7.8, 8.3, 8.8, 9.3], "epsilon_2": [0.0, 0.005, 0.03, 0.102, 0.267, 0.585, 1.027, 1.558, 2.17]}, "notes_on_the_results": {"remarks": ["HSE06's highest filled and lowest empty levels at Γ, which may be a defect's, lie 5.72, 5.62, 5.33, 5.70 eV apart in the cells. It puts the six levels on each side of the gap 1.19 eV further apart, on average, than r²SCAN does.", "Tauc's line is fitted to the cells' mean r²SCAN spectrum of independent electrons, raised by that much, where α is 30,000 to 200,000 cm⁻¹. α first reaches 10,000 cm⁻¹ at 6.55 eV and 100,000 cm⁻¹ at 7.70 eV.", "The cells' own indices are 1.621, 1.649, 1.624, 1.637, and those cells' mean density is 2.787 g/cm³."]}, "run_times": ["melt and quench on the learned potential PET-MAD-S 1.6 (with VASP's single points, to correct its pressure), 4 runs (101 atoms): 5,262 to 8,154 s each on 4 vCPUs (AMD EPYC).", "r²SCAN+rVV10 relaxation in VASP, 6 runs (98 to 101 atoms): 262 to 722 s each on 16 vCPUs (AMD EPYC, Intel Xeon).", "r²SCAN response to a field in VASP, 4 runs (98 to 101 atoms): 833 to 2,798 s each on 16 vCPUs (AMD EPYC, Intel Xeon).", "r²SCAN+rVV10 force constants in VASP, 4 runs (98 to 101 atoms): 438 to 782 s each on 16 vCPUs (AMD EPYC, Intel Xeon).", "r²SCAN+rVV10 elastic constants in VASP, 6 runs (98 to 101 atoms): 718 to 1,155 s each on 16 vCPUs (AMD EPYC, Intel Xeon).", "HSE06 levels in VASP, 4 runs (98 to 101 atoms): 130 to 306 s each on 16 vCPUs (AMD EPYC, Intel Xeon).", "r²SCAN optical spectrum in VASP, 4 runs (98 to 101 atoms): 481 to 603 s each on 16 vCPUs (AMD EPYC, Intel Xeon).", "melt and quench on the learned potential PET-MAD-S 1.6, 2 runs (98 atoms): 3,573 to 4,563 s each on 4 vCPUs (AMD EPYC, Intel Xeon)."]}